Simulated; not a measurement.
{"series": "dissociative adsorption, as the crystal changes (reaction: H₂Se(g) → SeH* + H*; face: (110); cover of the other sites: H; site: two bonded surface atoms)", "what_changes": "the crystal", "about": "These values are gathered from the members' own records, and the series may have further members that aren't given here. A pair of members is compared in the methods that have both. The methods disagree on it if two put it in opposite orders, each by more than any stated margin, and it's otherwise too close to tell if one is within that margin. Signs are counted likewise. A percentage is null where the mean size is within the margin. Agreement between methods doesn't show that they're right.", "quantities": [{"quantity": "the barrier from the lowest earlier minimum on the surface to the saddle, in eV", "methods_and_checks": ["Plane-wave PAW DFT on slabs in the DFT code, with no zero-point terms. A learned potential proposed the structures, r²SCAN+rVV10 converged them, and any other method is a single point on those. This sort of step missed our check against measurements. Against 3 measured activation energies of hydrides' and HCl's sticking on Si(001) and Ge(001), with zero-point terms added and the lowest of our mechanisms for each, r²SCAN+rVV10 was off by 0.33 eV on average (98% of their mean size), and too low in each. On the same structures the error was 0.26 eV (77%) in HSE06-D3(BJ), 0.21 eV (62%) in rev-vdW-DF2, 0.19 eV (57%) in RPBE. An apparent activation energy of sticking is only a rough measure of the saddle's energy from the gas. RPBE has no dispersion term, so can put a state that dispersion binds, as it does a large adsorbed molecule, far too high. The methods' agreement is therefore also counted without it. A value “on a cluster” is a hybrid's on the slab, corrected to the named method on a cluster that is cut from it, and so isn't independent of that hybrid's."], "members": [{"member": "Ge, at two bonded surface atoms (bare Ge and bare Ge)", "r²SCAN+rVV10": 0.21, "CCSD(T) on a cluster": 0.36, "HSE06-D3(BJ)": 0.28, "rev-vdW-DF2": 0.29, "RPBE": 0.27, "ωB97M-V on a cluster": 0.48}, {"member": "Si, at two bonded surface atoms (bare Si and bare Si)", "r²SCAN+rVV10": 0.05, "CCSD(T) on a cluster": 0.13, "HSE06-D3(BJ)": 0.07, "rev-vdW-DF2": 0.06, "RPBE": 0.04, "ωB97M-V on a cluster": 0.17}], "agreement": {"margin": 0.03, "all methods but CCSD(T) on a cluster and RPBE and ωB97M-V on a cluster": {"on_each_member's_sign": {"agree": 2, "disagree": 0}, "on_each_pair's_order": {"agree": 1, "disagree": 0}}, "all methods": {"on_each_member's_sign": {"agree": 2, "disagree": 0}, "on_each_pair's_order": {"agree": 1, "disagree": 0}}, "HSE06-D3(BJ) against r²SCAN+rVV10": {"on_each_member's_sign": {"agree": 2, "disagree": 0}, "on_each_pair's_order": {"agree": 1, "disagree": 0}, "mean_difference": 0.045, "mean_absolute_difference_as_percent_of_the_mean_size": 34.6, "mean_absolute_difference_in_changes_between_members_as_percent_of_their_mean_size": 31.3}, "rev-vdW-DF2 against r²SCAN+rVV10": {"on_each_member's_sign": {"agree": 2, "disagree": 0}, "on_each_pair's_order": {"agree": 1, "disagree": 0}, "mean_difference": 0.045, "mean_absolute_difference_as_percent_of_the_mean_size": 34.6, "mean_absolute_difference_in_changes_between_members_as_percent_of_their_mean_size": 43.8}, "CCSD(T) on a cluster against r²SCAN+rVV10": {"on_each_member's_sign": {"agree": 2, "disagree": 0}, "on_each_pair's_order": {"agree": 1, "disagree": 0}, "mean_difference": 0.115, "mean_absolute_difference_as_percent_of_the_mean_size": 88.5, "mean_absolute_difference_in_changes_between_members_as_percent_of_their_mean_size": 43.8}, "RPBE against r²SCAN+rVV10": {"on_each_member's_sign": {"agree": 2, "disagree": 0}, "on_each_pair's_order": {"agree": 1, "disagree": 0}, "mean_difference": 0.025, "mean_absolute_difference_as_percent_of_the_mean_size": 26.9, "mean_absolute_difference_in_changes_between_members_as_percent_of_their_mean_size": 43.8}, "ωB97M-V on a cluster against r²SCAN+rVV10": {"on_each_member's_sign": {"agree": 2, "disagree": 0}, "on_each_pair's_order": {"agree": 1, "disagree": 0}, "mean_difference": 0.195, "mean_absolute_difference_as_percent_of_the_mean_size": 150.0, "mean_absolute_difference_in_changes_between_members_as_percent_of_their_mean_size": 93.8}}}, {"quantity": "the largest rise on the whole way from the reactants to the products, any desorption included, in eV", "methods_and_checks": ["Plane-wave PAW DFT on slabs in the DFT code, with no zero-point terms. A learned potential proposed the structures, r²SCAN+rVV10 converged them, and any other method is a single point on those. This sort of step missed our check against measurements. Against 3 measured activation energies of hydrides' and HCl's sticking on Si(001) and Ge(001), with zero-point terms added and the lowest of our mechanisms for each, r²SCAN+rVV10 was off by 0.33 eV on average (98% of their mean size), and too low in each. On the same structures the error was 0.26 eV (77%) in HSE06-D3(BJ), 0.21 eV (62%) in rev-vdW-DF2, 0.19 eV (57%) in RPBE. An apparent activation energy of sticking is only a rough measure of the saddle's energy from the gas. RPBE has no dispersion term, so can put a state that dispersion binds, as it does a large adsorbed molecule, far too high. The methods' agreement is therefore also counted without it. A value “on a cluster” is a hybrid's on the slab, corrected to the named method on a cluster that is cut from it, and so isn't independent of that hybrid's."], "members": [{"member": "Ge, at two bonded surface atoms (bare Ge and bare Ge)", "r²SCAN+rVV10": 0.21, "CCSD(T) on a cluster": 0.36, "HSE06-D3(BJ)": 0.28, "rev-vdW-DF2": 0.29, "RPBE": 0.27, "ωB97M-V on a cluster": 0.48}, {"member": "Si, at two bonded surface atoms (bare Si and bare Si)", "r²SCAN+rVV10": 0.05, "CCSD(T) on a cluster": 0.13, "HSE06-D3(BJ)": 0.07, "rev-vdW-DF2": 0.06, "RPBE": 0.04, "ωB97M-V on a cluster": 0.17}], "agreement": {"margin": 0.03, "all methods but CCSD(T) on a cluster and RPBE and ωB97M-V on a cluster": {"on_each_member's_sign": {"agree": 2, "disagree": 0}, "on_each_pair's_order": {"agree": 1, "disagree": 0}}, "all methods": {"on_each_member's_sign": {"agree": 2, "disagree": 0}, "on_each_pair's_order": {"agree": 1, "disagree": 0}}, "HSE06-D3(BJ) against r²SCAN+rVV10": {"on_each_member's_sign": {"agree": 2, "disagree": 0}, "on_each_pair's_order": {"agree": 1, "disagree": 0}, "mean_difference": 0.045, "mean_absolute_difference_as_percent_of_the_mean_size": 34.6, "mean_absolute_difference_in_changes_between_members_as_percent_of_their_mean_size": 31.3}, "rev-vdW-DF2 against r²SCAN+rVV10": {"on_each_member's_sign": {"agree": 2, "disagree": 0}, "on_each_pair's_order": {"agree": 1, "disagree": 0}, "mean_difference": 0.045, "mean_absolute_difference_as_percent_of_the_mean_size": 34.6, "mean_absolute_difference_in_changes_between_members_as_percent_of_their_mean_size": 43.8}, "CCSD(T) on a cluster against r²SCAN+rVV10": {"on_each_member's_sign": {"agree": 2, "disagree": 0}, "on_each_pair's_order": {"agree": 1, "disagree": 0}, "mean_difference": 0.115, "mean_absolute_difference_as_percent_of_the_mean_size": 88.5, "mean_absolute_difference_in_changes_between_members_as_percent_of_their_mean_size": 43.8}, "RPBE against r²SCAN+rVV10": {"on_each_member's_sign": {"agree": 2, "disagree": 0}, "on_each_pair's_order": {"agree": 1, "disagree": 0}, "mean_difference": 0.025, "mean_absolute_difference_as_percent_of_the_mean_size": 26.9, "mean_absolute_difference_in_changes_between_members_as_percent_of_their_mean_size": 43.8}, "ωB97M-V on a cluster against r²SCAN+rVV10": {"on_each_member's_sign": {"agree": 2, "disagree": 0}, "on_each_pair's_order": {"agree": 1, "disagree": 0}, "mean_difference": 0.195, "mean_absolute_difference_as_percent_of_the_mean_size": 150.0, "mean_absolute_difference_in_changes_between_members_as_percent_of_their_mean_size": 93.8}}}, {"quantity": "the saddle's energy from the gas, in eV", "methods_and_checks": ["Plane-wave PAW DFT on slabs in the DFT code, with no zero-point terms. A learned potential proposed the structures, r²SCAN+rVV10 converged them, and any other method is a single point on those. This sort of step missed our check against measurements. Against 3 measured activation energies of hydrides' and HCl's sticking on Si(001) and Ge(001), with zero-point terms added and the lowest of our mechanisms for each, r²SCAN+rVV10 was off by 0.33 eV on average (98% of their mean size), and too low in each. On the same structures the error was 0.26 eV (77%) in HSE06-D3(BJ), 0.21 eV (62%) in rev-vdW-DF2, 0.19 eV (57%) in RPBE. An apparent activation energy of sticking is only a rough measure of the saddle's energy from the gas. RPBE has no dispersion term, so can put a state that dispersion binds, as it does a large adsorbed molecule, far too high. The methods' agreement is therefore also counted without it. A value “on a cluster” is a hybrid's on the slab, corrected to the named method on a cluster that is cut from it, and so isn't independent of that hybrid's."], "members": [{"member": "Ge, at two bonded surface atoms (bare Ge and bare Ge)", "r²SCAN+rVV10": -0.52, "CCSD(T) on a cluster": -0.39, "HSE06-D3(BJ)": -0.58, "rev-vdW-DF2": -0.34, "RPBE": 0.16, "ωB97M-V on a cluster": -0.3}, {"member": "Si, at two bonded surface atoms (bare Si and bare Si)", "r²SCAN+rVV10": -0.8, "CCSD(T) on a cluster": -0.68, "HSE06-D3(BJ)": -0.9, "rev-vdW-DF2": -0.73, "RPBE": -0.21, "ωB97M-V on a cluster": -0.7}], "agreement": {"margin": 0.03, "all methods but CCSD(T) on a cluster and RPBE and ωB97M-V on a cluster": {"on_each_member's_sign": {"agree": 2, "disagree": 0}, "on_each_pair's_order": {"agree": 1, "disagree": 0}}, "all methods": {"on_each_member's_sign": {"agree": 1, "disagree": 1}, "on_each_pair's_order": {"agree": 1, "disagree": 0}}, "HSE06-D3(BJ) against r²SCAN+rVV10": {"on_each_member's_sign": {"agree": 2, "disagree": 0}, "on_each_pair's_order": {"agree": 1, "disagree": 0}, "mean_difference": -0.08, "mean_absolute_difference_as_percent_of_the_mean_size": 12.1, "mean_absolute_difference_in_changes_between_members_as_percent_of_their_mean_size": 14.3}, "rev-vdW-DF2 against r²SCAN+rVV10": {"on_each_member's_sign": {"agree": 2, "disagree": 0}, "on_each_pair's_order": {"agree": 1, "disagree": 0}, "mean_difference": 0.125, "mean_absolute_difference_as_percent_of_the_mean_size": 18.9, "mean_absolute_difference_in_changes_between_members_as_percent_of_their_mean_size": 39.3}, "CCSD(T) on a cluster against r²SCAN+rVV10": {"on_each_member's_sign": {"agree": 2, "disagree": 0}, "on_each_pair's_order": {"agree": 1, "disagree": 0}, "mean_difference": 0.125, "mean_absolute_difference_as_percent_of_the_mean_size": 18.9, "mean_absolute_difference_in_changes_between_members_as_percent_of_their_mean_size": 3.6}, "RPBE against r²SCAN+rVV10": {"on_each_member's_sign": {"agree": 1, "disagree": 1}, "on_each_pair's_order": {"agree": 1, "disagree": 0}, "mean_difference": 0.635, "mean_absolute_difference_as_percent_of_the_mean_size": 96.2, "mean_absolute_difference_in_changes_between_members_as_percent_of_their_mean_size": 32.1}, "ωB97M-V on a cluster against r²SCAN+rVV10": {"on_each_member's_sign": {"agree": 2, "disagree": 0}, "on_each_pair's_order": {"agree": 1, "disagree": 0}, "mean_difference": 0.16, "mean_absolute_difference_as_percent_of_the_mean_size": 24.2, "mean_absolute_difference_in_changes_between_members_as_percent_of_their_mean_size": 42.9}}}, {"quantity": "the adsorption energy, in eV", "methods_and_checks": ["Plane-wave PAW DFT on slabs in the DFT code, with no zero-point terms. A learned potential proposed the structures, r²SCAN+rVV10 converged them, and any other method is a single point on those. This sort of step missed our check against measurements. Against 3 measured activation energies of hydrides' and HCl's sticking on Si(001) and Ge(001), with zero-point terms added and the lowest of our mechanisms for each, r²SCAN+rVV10 was off by 0.33 eV on average (98% of their mean size), and too low in each. On the same structures the error was 0.26 eV (77%) in HSE06-D3(BJ), 0.21 eV (62%) in rev-vdW-DF2, 0.19 eV (57%) in RPBE. An apparent activation energy of sticking is only a rough measure of the saddle's energy from the gas. RPBE has no dispersion term, so can put a state that dispersion binds, as it does a large adsorbed molecule, far too high. The methods' agreement is therefore also counted without it. A value “on a cluster” is a hybrid's on the slab, corrected to the named method on a cluster that is cut from it, and so isn't independent of that hybrid's."], "members": [{"member": "Ge, at two bonded surface atoms (bare Ge and bare Ge)", "r²SCAN+rVV10": -0.73, "CCSD(T) on a cluster": -0.75, "HSE06-D3(BJ)": -0.86, "rev-vdW-DF2": -0.62, "RPBE": -0.11, "ωB97M-V on a cluster": -0.78}, {"member": "Si, at two bonded surface atoms (bare Si and bare Si)", "r²SCAN+rVV10": -0.85, "CCSD(T) on a cluster": -0.81, "HSE06-D3(BJ)": -0.97, "rev-vdW-DF2": -0.78, "RPBE": -0.25, "ωB97M-V on a cluster": -0.87}], "agreement": {"margin": 0.03, "all methods but CCSD(T) on a cluster and RPBE and ωB97M-V on a cluster": {"on_each_member's_sign": {"agree": 2, "disagree": 0}, "on_each_pair's_order": {"agree": 1, "disagree": 0}}, "all methods": {"on_each_member's_sign": {"agree": 2, "disagree": 0}, "on_each_pair's_order": {"agree": 1, "disagree": 0}}, "HSE06-D3(BJ) against r²SCAN+rVV10": {"on_each_member's_sign": {"agree": 2, "disagree": 0}, "on_each_pair's_order": {"agree": 1, "disagree": 0}, "mean_difference": -0.125, "mean_absolute_difference_as_percent_of_the_mean_size": 15.8, "mean_absolute_difference_in_changes_between_members_as_percent_of_their_mean_size": 8.3}, "rev-vdW-DF2 against r²SCAN+rVV10": {"on_each_member's_sign": {"agree": 2, "disagree": 0}, "on_each_pair's_order": {"agree": 1, "disagree": 0}, "mean_difference": 0.09, "mean_absolute_difference_as_percent_of_the_mean_size": 11.4, "mean_absolute_difference_in_changes_between_members_as_percent_of_their_mean_size": 33.3}, "CCSD(T) on a cluster against r²SCAN+rVV10": {"on_each_member's_sign": {"agree": 2, "disagree": 0}, "on_each_pair's_order": {"agree": 1, "disagree": 0}, "mean_difference": 0.01, "mean_absolute_difference_as_percent_of_the_mean_size": 3.8, "mean_absolute_difference_in_changes_between_members_as_percent_of_their_mean_size": 50.0}, "RPBE against r²SCAN+rVV10": {"on_each_member's_sign": {"agree": 2, "disagree": 0}, "on_each_pair's_order": {"agree": 1, "disagree": 0}, "mean_difference": 0.61, "mean_absolute_difference_as_percent_of_the_mean_size": 77.2, "mean_absolute_difference_in_changes_between_members_as_percent_of_their_mean_size": 16.7}, "ωB97M-V on a cluster against r²SCAN+rVV10": {"on_each_member's_sign": {"agree": 2, "disagree": 0}, "on_each_pair's_order": {"agree": 1, "disagree": 0}, "mean_difference": -0.035, "mean_absolute_difference_as_percent_of_the_mean_size": 4.4, "mean_absolute_difference_in_changes_between_members_as_percent_of_their_mean_size": 25.0}}}, {"quantity": "the reaction energy, in eV", "methods_and_checks": ["Plane-wave PAW DFT on slabs in the DFT code, with no zero-point terms. A learned potential proposed the structures, r²SCAN+rVV10 converged them, and any other method is a single point on those. This sort of step missed our check against measurements. Against 3 measured activation energies of hydrides' and HCl's sticking on Si(001) and Ge(001), with zero-point terms added and the lowest of our mechanisms for each, r²SCAN+rVV10 was off by 0.33 eV on average (98% of their mean size), and too low in each. On the same structures the error was 0.26 eV (77%) in HSE06-D3(BJ), 0.21 eV (62%) in rev-vdW-DF2, 0.19 eV (57%) in RPBE. An apparent activation energy of sticking is only a rough measure of the saddle's energy from the gas. RPBE has no dispersion term, so can put a state that dispersion binds, as it does a large adsorbed molecule, far too high. The methods' agreement is therefore also counted without it. A value “on a cluster” is a hybrid's on the slab, corrected to the named method on a cluster that is cut from it, and so isn't independent of that hybrid's."], "members": [{"member": "Ge, at two bonded surface atoms (bare Ge and bare Ge)", "r²SCAN+rVV10": -2.05, "CCSD(T) on a cluster": -2.15, "HSE06-D3(BJ)": -2.16, "rev-vdW-DF2": -1.63, "RPBE": -1.18, "ωB97M-V on a cluster": -2.14}, {"member": "Si, at two bonded surface atoms (bare Si and bare Si)", "r²SCAN+rVV10": -2.89, "CCSD(T) on a cluster": -2.92, "HSE06-D3(BJ)": -2.94, "rev-vdW-DF2": -2.63, "RPBE": -2.15, "ωB97M-V on a cluster": -2.94}], "agreement": {"margin": 0.03, "all methods but CCSD(T) on a cluster and RPBE and ωB97M-V on a cluster": {"on_each_member's_sign": {"agree": 2, "disagree": 0}, "on_each_pair's_order": {"agree": 1, "disagree": 0}}, "all methods": {"on_each_member's_sign": {"agree": 2, "disagree": 0}, "on_each_pair's_order": {"agree": 1, "disagree": 0}}, "HSE06-D3(BJ) against r²SCAN+rVV10": {"on_each_member's_sign": {"agree": 2, "disagree": 0}, "on_each_pair's_order": {"agree": 1, "disagree": 0}, "mean_difference": -0.08, "mean_absolute_difference_as_percent_of_the_mean_size": 3.2, "mean_absolute_difference_in_changes_between_members_as_percent_of_their_mean_size": 7.1}, "rev-vdW-DF2 against r²SCAN+rVV10": {"on_each_member's_sign": {"agree": 2, "disagree": 0}, "on_each_pair's_order": {"agree": 1, "disagree": 0}, "mean_difference": 0.34, "mean_absolute_difference_as_percent_of_the_mean_size": 13.8, "mean_absolute_difference_in_changes_between_members_as_percent_of_their_mean_size": 19.0}, "CCSD(T) on a cluster against r²SCAN+rVV10": {"on_each_member's_sign": {"agree": 2, "disagree": 0}, "on_each_pair's_order": {"agree": 1, "disagree": 0}, "mean_difference": -0.065, "mean_absolute_difference_as_percent_of_the_mean_size": 2.6, "mean_absolute_difference_in_changes_between_members_as_percent_of_their_mean_size": 8.3}, "RPBE against r²SCAN+rVV10": {"on_each_member's_sign": {"agree": 2, "disagree": 0}, "on_each_pair's_order": {"agree": 1, "disagree": 0}, "mean_difference": 0.805, "mean_absolute_difference_as_percent_of_the_mean_size": 32.6, "mean_absolute_difference_in_changes_between_members_as_percent_of_their_mean_size": 15.5}, "ωB97M-V on a cluster against r²SCAN+rVV10": {"on_each_member's_sign": {"agree": 2, "disagree": 0}, "on_each_pair's_order": {"agree": 1, "disagree": 0}, "mean_difference": -0.07, "mean_absolute_difference_as_percent_of_the_mean_size": 2.8, "mean_absolute_difference_in_changes_between_members_as_percent_of_their_mean_size": 4.8}}}]}